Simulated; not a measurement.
{"formula": "LiCr2F6", "space_group": "Pc", "property": "Bader charges", "method": {"name": "r²SCAN+U (U = 1 eV on Cr), with Bader's analysis of the density", "program": "our DFT code", "known_error": "In our tests on over 100 crystals, our DFT code's and VASP's mean charges of an element differed by 0.01 e in the median, and by about 0.3 e at most, in perchlorates, where our DFT code's match a calculation with all the electrons."}, "notes": ["Sites are numbered by element in the order of the structure's list, and are given only where an element's atoms differ by 0.05 e or more.", "A Bader charge is not an oxidation state: in a salt it's usually smaller, and in an alloy it also counts how the atoms share the space.", "Our own script averages the atoms' charges, and gives any maximum of the density on a bond between two like atoms of a non-metal or metalloid to those atoms.", "The remaining notes are on the crystal's structure and ground state.", "In our tests on five chlorides and bromides, the gap in r²SCAN with a U was up to 1.5 eV too narrow. We have tested no fluoride, whose gap may be several eV too narrow.", "r²SCAN+U can choose the wrong magnetic order, or give one to a crystal that really has none.", "With a U, an order of the d orbitals can distort a crystal far more than it really does."], "caution": "The crystal's structure or ground state is in some doubt; see the notes after the results.", "values": {"mean_charges_e": {"Li": 0.93, "Cr": 1.85, "F": -0.77}, "charges_of_unlike_sites_e": {"Cr1": 2.05, "Cr2": 1.65}, "mean_basin_volumes_Å3": {"Li": 3.1, "Cr": 8.9, "F": 13.5}}, "structure": {"cell": {"a": 4.643, "b": 4.662, "c": 10.335, "beta": 114.66}, "sites": [["Li", "2a", 0, 0.2329, 0], ["Cr", "2a", 0.3261, 0.2639, 0.3356], ["Cr", "2a", 0.6622, 0.2545, 0.6715], ["F", "2a", 0.0462, 0.0189, 0.8448], ["F", "2a", 0.271, 0.4715, 0.4804], ["F", "2a", 0.3682, 0.0565, 0.1798], ["F", "2a", 0.6235, 0.4434, 0.8356], ["F", "2a", 0.6704, 0.0788, 0.4937], ["F", "2a", 0.9809, 0.4449, 0.1769]], "relaxed_in": "r²SCAN+U (U = 1 eV on Cr)", "starting_structure": "a calculated one from the Alexandria database"}, "ground_state": {"method": "r²SCAN+U", "program": "our DFT code", "energy_above_hull_meV_per_atom": 6, "magnetic_order": "ferromagnetic"}, "notes_on_the_results": {"notes": ["The remaining notes are on the crystal's structure and ground state.", "The crystal's relaxation began in space group P4_2/mnm with 18 atoms in the primitive cell, and didn't keep that symmetry.", "The lowest calculated mixture of competing phases rests on the fitted energy of Cr, with which that metal's compounds are usually off by 0.1 eV for each of its atoms, and seldom by over 0.3. Alloys and other metal-rich compounds of Cr are left out in r²SCAN+U, and one of them might lower the mixture."]}, "run_times": {"this_property": ["Our DFT code, r²SCAN+U single point with Bader charges (36 atoms, 96 k-points, spin-polarised): 3.2 min on 16 vCPUs (Intel Xeon)."]}}